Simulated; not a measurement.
{"formula": "Y2PtSn4", "space_group": "Amm2", "property": "optical response and colour of a metal", "method": {"name": "r²SCAN", "program": "dft", "known_error": "In our tests on 21 metals, its reflectance near 633 nm missed the measured one by 4 percentage points in the median, but by 19 to 28 in copper, TiN and AuAl₂, and in an earlier test by 38 in VN."}, "notes": ["The spectrum is that of independent particles, without local fields or spin–orbit coupling. The free electrons' damping isn't calculated, but taken as 0.1 eV. The transitions between bands are smeared by 0.1 eV, and their lifetimes, which would smooth peaks and dips, are left out.", "A reflectance is a flat surface's at normal incidence, and the colour is that of its mirror reflection in daylight. They and ε are means over polarisations. The film is free-standing and has that mean ε, and the sunlight is AM1.5G. The sphere is far smaller than the wavelength, and a value for a range is a mean over photon energy.", "The lowest plasmon is taken as the first energy at which ε₁ rises through zero with an ε₂ under 2, or under 5 if that zero is sharp. The strongest peak of energy loss can lie far higher. Over 8 eV ε₁ often grazes zero, so the plasmon can be many eV wide, and another zero could have counted. Its energy hasn't been tested against measurement.", "The remaining notes are on the crystal's structure and ground state.", "r²SCAN puts grey tin, the reference for Sn, about 0.1 eV per atom too far below white tin, the metal (against the real difference in Mehl et al., arXiv:2010.07168). So a metal's formation energy can be about 0.1 eV too high for each Sn atom, as our fit to measured intermetallics also finds, with a wide scatter. That changes its energy above the hull only where elemental Sn is a competing phase."], "values": {"unscreened_plasma_energy_of_free_electrons_eV": 3.69, "least_unscreened_plasma_energy_over_polarisations_eV": 2.46, "polarisation_of_plasmon_and_onset": "along b", "lowest_plasmon_eV": 13.63, "interband_onset_eV": null, "reflectance_percent": {"450 nm": 54, "550 nm": 55, "633 nm": 57, "650 nm": 57}, "permittivity_at_633_nm": {"ε1": 2.3, "ε2": 27}, "interband_ε2": {"0.5 eV": 46, "0.75 eV": 28, "1 eV": 24, "1.25 eV": 23, "1.5 eV": 24, "2 eV": 25, "3 eV": 15, "5 eV": 8.7}, "colour_CIELAB": {"L*": 79, "a*": 0, "b*": 1, "C*": 1}, "sunlight_absorbed_by_an_opaque_piece_percent": 44, "daylight_through_a_10_nm_film_percent": 19, "width_of_hyperbolic_range_eV": 0.0, "absorption_of_a_small_sphere_in_water_um2_per_um3": {"400 to 700 nm": 13, "700 to 1350 nm": 4.6}, "mean_interband_ε2_from_800_to_2500_nm": 27}, "structure": {"cell": {"a": 4.356, "b": 4.32, "c": 18.661}, "sites": [["Y", "2a", 0, 0, 0], ["Y", "2b", 0.5, 0, 0.2178], ["Pt", "2a", 0, 0, 0.7815], ["Sn", "2a", 0, 0, 0.37], ["Sn", "2a", 0, 0, 0.644], ["Sn", "2b", 0.5, 0, 0.5453], ["Sn", "2b", 0.5, 0, 0.8681]], "relaxed_in": "r²SCAN", "starting_structure": "a guess, made by putting other elements into a known structure and scaling its cell"}, "ground_state": {"method": "r²SCAN", "program": "dft", "energy_above_hull_meV_per_atom": 101, "magnetic_order": "none"}, "notes_on_the_results": {"notes": ["The free electrons' plasma energy is 3.69 eV (4.1 along a, 4.2 along b and 2.5 along c). The plasmon is given for light polarised along b, where the crystal conducts best. That polarisation's ε₁ first rises through zero at 0.89 eV, but with an ε₂ of 16 that is too damped to count as a plasmon. The lowest zero that is sharp, or has little loss, is the plasmon at 13.63 eV.", "Up to 8 eV, the mean ε₂ of the transitions between bands has local peaks of 47 at 0.5 eV and 29 at 1.8 eV. For light polarised along b, the ε₂ of the transitions between bands is already over 1 at 0.3 eV, the lowest energy that is looked at, so no onset is given. A clear window, in which it stays under 1 just above the plasmon, is looked for only where the plasmon lies under 5 eV.", "At 633 nm, depending on the polarisation, it reflects 59% along a, 58% along b and 54% along c, a contrast of 6 points by the unrounded values.", "The absorption of a small sphere of it in water has no strong, clear peak between 0.5 and 5 eV, but rises to 60 μm² per μm³ by 5 eV. The sphere's plasmon needs ε₁ near −3.5 and a small ε₂.", "From 1.99 eV to 3.01 eV, ε₁ is negative for one polarisation and positive for another, and that is the widest of several such stretches. But to count as hyperbolic it has to be larger in size than ε₂ in both, and no such range is 0.05 eV wide. Within that stretch it comes nearest at 2.48 eV, where ε is −5.4 + 23i along a, −2.6 + 18i along b and 4.3 + 20i along c."]}, "run_times": {"this_property": ["r²SCAN single point with independent-particle optics (7 atoms, 360 k-points, 180-point k-mesh for the optics, 113 bands, k·p interpolation between the k-points): 1.8 min on 4 vCPUs (AMD EPYC)."]}}